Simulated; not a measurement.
{"formula": "Ba2Pt6CuSi", "space_group": "R-3m", "property": "relaxed structure and formation energy", "method": {"name": "r²SCAN", "program": "our DFT code", "known_error": "On alloys and other crystals with few anions or none in our tests, it missed measured formation enthalpies by 0.05 eV per atom and volumes by 1.5% on average. Its competing phases and elements may have used any of our builds. Put on one zero, their energies agreed within 0.13 meV per atom in nine of ten, but about one magnetic run in fifty ended in another state."}, "notes": ["A learned potential took the relaxation's first steps, and DFT finished it. No distortion of lower symmetry was looked for, except any that an order of spins or orbitals brings, so the crystal may be unstable against one.", "The values with spin–orbit coupling rest on a further run, with no atom moved. All the others leave it out. In our tests on six compounds, our DFT code and VASP differed by 0.01 eV per atom on average in the coupling's effect on the formation energy.", "The hull is built from a list of measured and predicted phases of these elements, in the same method. Most of those were relaxed by a learned potential and then loosely by DFT, which in a few left the potential's cell as it was.", "In our tests the cohesive energies of 22 transition metals missed by 0.4 eV per atom on average, and a compound carries its elements' errors in proportion.", "The states at the Fermi level are averaged over about 0.1 eV.", "The formation energy is relative to bcc Ba, fcc Pt, fcc Cu and diamond Si.", "Our list of phases has no other structure of this formula, so none was compared."], "structure": {"cell": {"a": 6.834, "c": 15.419}, "sites": [["Ba", "6c", 0, 0, 0.1997], ["Pt", "18h", 0.1322, 0.8678, 0.621], ["Cu", "3a", 0, 0, 0], ["Si", "3b", 0, 0, 0.5]], "relaxed_in": "r²SCAN", "before_relaxation": {"source": "a calculated one from the Alexandria database", "space_group": "R-3m", "cell": {"a": 6.892, "c": 15.654}, "sites": [["Ba", "6c", 0, 0, 0.2004], ["Pt", "18h", 0.1323, 0.8677, 0.6204], ["Cu", "3a", 0, 0, 0], ["Si", "3b", 0, 0, 0.5]]}}, "values": {"formation_energy_eV_per_atom": -0.693, "energy_above_hull_meV_per_atom": 81, "cohesive_energy_eV_per_atom": 5.37, "band_gap_eV": 0.0, "states_at_fermi_level_per_eV_per_atom": 0.35, "unenhanced_sommerfeld_coefficient_mJ_per_K2_per_mol_of_atoms": 0.82, "density_g_per_cm3": 12.27, "volume_Å3_per_atom": 20.79, "magnetic_order": "none", "formation_energy_with_spin_orbit_eV_per_atom": -0.652, "band_gap_with_spin_orbit_eV": 0.0, "states_at_fermi_level_with_spin_orbit_per_eV_per_atom": 0.41, "dimensions_of_bonding": 3, "is_polar": false, "nearest_neighbours_Å": {"Pt–Si": 2.43, "Pt–Cu": 2.48, "Ba–Cu": 3.08}, "neighbours": {"Ba": "1 Cu at 3.08 Å and 12 Pt (3 at 3.18, 3 at 3.36 and 6 at 3.70 Å)", "Pt": "1 Si at 2.43 Å, 1 Cu at 2.48 Å, 4 Pt (2 at 2.71 and 2 at 2.77 Å) and 4 Ba (1 at 3.18, 1 at 3.36 and 2 at 3.70 Å)", "Cu": "6 Pt at 2.48 Å and 2 Ba at 3.08 Å", "Si": "6 Pt at 2.43 Å"}, "shortest_distances_of_other_pairs_Å": {"Ba–Si": 3.98}, "lowest_mixture_of_other_formulas": [{"formula": "BaPt2", "space_group": "Fd-3m", "share_of_atoms": 0.3, "formation_energy_eV_per_atom": -0.863, "structure_is_from": "the Materials Project"}, {"formula": "BaPt3Cu2", "space_group": "P6/mmm", "share_of_atoms": 0.3, "formation_energy_eV_per_atom": -0.564, "structure_is_from": "Alexandria"}, {"formula": "Pt2Si", "space_group": "I4/mmm", "share_of_atoms": 0.225, "formation_energy_eV_per_atom": -0.769, "structure_is_from": "the Materials Project"}, {"formula": "Ba2Pt4Si", "space_group": "I-4m2", "share_of_atoms": 0.175, "formation_energy_eV_per_atom": -0.989, "structure_is_from": "our own calculations"}], "energy_above_that_mixture_meV_per_atom": 81}, "notes_on_the_results": {"notes": ["No lower state came from starting with parallel spins."]}, "run_times": {"relaxation_and_ground_state": ["The learned potential PET-MAD, first guess at the structure, which DFT may not use (10 atoms): 17 s on 4 vCPUs (AMD EPYC).", "Our DFT code, r²SCAN single point, 5 runs (10 atoms): from 7 s (175 k-points, light settings) to 17 s (175 k-points, spin-polarised, light settings) on 4 vCPUs, summing to 60 s.", "Our DFT code, r²SCAN relaxation, 2 runs (10 atoms, 4 steps): 10 s (6×6×6 k-mesh) and 14 s (8×8×8 k-mesh) on 16 vCPUs (Intel Xeon).", "Our DFT code, r²SCAN single point with band energies (10 atoms, 6×6×6 k-mesh, bands at 116 k-points): 14 s on 16 vCPUs (Intel Xeon).", "Our DFT code, r²SCAN single point with density of states (10 atoms, 108 k-points, 864-point k-mesh for the density of states): 18 s on 16 vCPUs (Intel Xeon).", "Our DFT code, r²SCAN+SOC single point with density of states (10 atoms, 108 k-points, 864-point k-mesh for the density of states): 34 s on 16 vCPUs (Intel Xeon).", "Together these used 29 vCPU-minutes."]}}